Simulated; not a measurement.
{"formula": "PrPtAl", "space_group": "Pnma", "property": "surface energy and work function", "of": {"face": "(1 0 0)", "termination": "Pr, with Al at 0.81 Å beneath it as cut"}, "method": {"name": "r²SCAN on a slab", "program": "our DFT code", "known_error": "In our r²SCAN tests, work functions were 0.2 eV too low on average and up to 0.7 (37 faces of 16 crystals), and five elements' mean surface energies within 21% of measurement; compounds' are untested."}, "notes": ["The surface stress is rough: in our test on one face of a metal, it went from 0.8 to 1.9 N/m with the mesh and the thickness.", "The cut breaks 17.0 Pr–Al (3.25 to 3.41 Å), 11.3 Pr–Pr (3.64 to 3.77 Å), 11.3 Pr–Pt (3.26 Å), 5.7 Al–Al (3.23 Å) and 5.7 Pt–Al (2.60 Å) bonds per nm², for the two new faces together.", "The slab is bare and stoichiometric. A learned potential (PET-OMat) chose its cut and starting positions, from which r²SCAN relaxed it. A reconstruction may have been missed, and no other thickness was tried.", "The values leave out spin–orbit coupling.", "The remaining notes are on the crystal's structure and ground state.", "Pr is calculated as trivalent, with its 4f electrons held in the core, so their moment and levels are left out. Its PAW file is pslibrary's, regenerated with an added f projector that was set by agreement with VASP.", "The ground state's values with spin–orbit coupling are our DFT code's without it, plus the changes that VASP finds in r²SCAN, since our DFT code can't add it with our PAW files that hold 4f electrons in the core."], "caution": "The crystal's structure or ground state is in some doubt; see the notes after the results.", "structure": {"cell": {"a": 7.227, "b": 4.519, "c": 7.821}, "sites": [["Pr", "4c", 0.031, 0.25, 0.1803], ["Pt", "4c", 0.2864, 0.25, 0.8873], ["Al", "4c", 0.1428, 0.25, 0.5669]], "relaxed_in": "r²SCAN", "starting_structure": "a calculated one from the Materials Project", "slab": {"atoms": 24, "thickness_A": 14.5, "surface_cell": {"a": 4.52, "b": 7.82, "gamma": 90.0}}}, "values": {"surface_energy_J_per_m2": 1.25, "work_function_eV": 2.55, "tensile_surface_stress_averaged_over_directions_N_per_m": 1.7, "outer_atoms_move_out_from_slab_middle_A": {"Pr": -0.15}}, "ground_state": {"method": "r²SCAN", "program": "our DFT code", "energy_above_hull_meV_per_atom": 0, "magnetic_order_without_4f_moments": "none"}, "notes_on_the_results": {"notes": ["The remaining notes are on the crystal's structure and ground state.", "Learned potentials relaxed some other structures of this formula and put them higher, and DFT didn't calculate them, so one may still be lower."]}, "run_times": {"this_property": ["The learned potential PET-OMat, first guess at the structure, which DFT may not use (12 atoms): 10 s on 4 vCPUs (AMD EPYC).", "The learned potential PET-OMat, screening and relaxations of candidate slabs, 3 runs (at most 112 atoms): from 37 s (1 face) to 4.7 min (13 faces) on 16 vCPUs, summing to 5.9 min.", "Our DFT code, r²SCAN relaxation in a fixed cell, 3 runs (24 atoms, cell with vacuum): from 26 s (40 k-points, 6 steps) to 55 s (40 k-points, 5 steps) on 16 vCPUs, summing to 1.9 min.", "Our DFT code, r²SCAN single point, 6 runs: from 12 s (12 atoms, 756 k-points) to 35 s (24 atoms, 72 k-points, cell with vacuum) on 16 vCPUs (AMD EPYC), summing to 2.7 min.", "Together these used 2.8 vCPU-hours.", "These runs were for 3 cuts of its faces together."]}}